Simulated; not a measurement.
{"formula": "Ba2Cu(BO3)2", "space_group": "C2/m", "property": "a calculation that gave no result", "of": {"calculation": "magnetocrystalline anisotropy", "settings": {"functional": "r2SCAN", "self-consistent": false}}, "method": {"name": "magnetocrystalline anisotropy, for the crystal as relaxed in r²SCAN+U (U = 3 eV on Cu)", "program": "dft"}, "notes": ["The remaining notes are on the crystal's structure and ground state.", "In our tests on ten oxides and oxychlorides of divalent Cu, the gap in r²SCAN with a U missed measured ones by 0.4 eV on average, and was from 1.0 too narrow to 0.4 too wide.", "r²SCAN+U can choose the wrong magnetic order, or give one to a crystal that really has none."], "caution": "The crystal's structure or ground state is in some doubt; see the notes after the results.", "structure": {"cell": {"a": 10.635, "b": 5.054, "c": 6.175, "beta": 115.51}, "sites": [["Ba", "4i", 0.1949, 0, 0.6949], ["Cu", "2a", 0, 0, 0], ["B", "4i", 0.4796, 0, 0.2232], ["O", "4i", 0.3419, 0, 0.1706], ["O", "8j", 0.0543, 0.2646, 0.2551]], "relaxed_in": "r²SCAN+U (U = 3 eV on Cu)", "starting_structure": "a calculated one from the Alexandria database"}, "ground_state": {"method": "r²SCAN+U", "program": "dft", "energy_above_hull_meV_per_atom": 7, "magnetic_order": "antiferromagnetic"}, "notes_on_the_results": {"notes": ["The anisotropy is not settled, since second variation couldn't be solved, and self-consistent runs alone aren't made for an order of so low a symmetry. The finest k-mesh has 40 points, with a smearing of 0.05 eV.", "The remaining notes are on the crystal's structure and ground state.", "The crystal lies 7 meV per atom above another structure of this formula, one from the Materials Project in space group Pnma."]}, "run_times": {"this_calculation": ["r²SCAN single point with force-theorem magnetic anisotropy, stopped by an error (22 atoms, 40 k-points, spin-polarised): 77 s on 16 vCPUs (AMD EPYC).", "r²SCAN single point (22 atoms, 40 k-points, spin-polarised): 27 s on 16 vCPUs (AMD EPYC).", "pymatgen, Ewald sums of magnetic dipoles: 1 s on 4 vCPUs (AMD EPYC).", "Together these used 28 vCPU-minutes."]}}